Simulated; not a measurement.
{"formula": "RbEu3F10", "space_group": "Fm-3m", "property": "electric field gradients and quadrupole couplings", "method": {"name": "r²SCAN", "program": "dft", "known_error": "In our tests on 74 crystals, none a known magnet or with a U, 83 quadrupole couplings lay typically 10% from the measured ones, but small ones can be far off, and in four salts with nearly degenerate d orbitals Fe's Mössbauer splittings were mostly 1.6 to 3 times too large."}, "notes": ["The gradients are for atoms at rest. Vzz is the tensor's principal value of largest size. A site's number counts its element's sites in the structure's order.", "Spin–orbit coupling is left out, which can move the gradients at and beside Eu. In our tests it moved some heavy elements' by next to nothing, and Bi's in Bi₂Se₃ by over half.", "The gradients are those of the magnetic state, whose order, uneven filling of the orbitals or slight distortion can give a site a gradient or an asymmetry that the structure's symmetry forbids. Where it makes a site's atoms differ, the largest is given.", "The remaining notes are on the crystal's structure and ground state.", "r²SCAN puts Eu's filled 4f levels too high, which narrows the gap of a compound of divalent Eu or closes it, and its volume can be 5% too small. It also binds trivalent Eu too weakly, by about 0.6 eV for each Eu atom beyond its usual error, in our test against measurement.", "Beside the open 4f shell of trivalent Ce, Eu or Yb, the gap in r²SCAN usually opens at the 4f levels, and was 4 to 8 times too narrow in our tests on five oxides.", "r²SCAN can choose the wrong magnetic order, or give one to a crystal that really has none."], "caution": "The crystal's structure or ground state is in some doubt; see the notes after the results.", "values": {"sites": {"Rb": {"Vzz_1e21_V_per_m2": 0.0}, "Eu": {"Vzz_1e21_V_per_m2": null}, "F1": {"Vzz_1e21_V_per_m2": -2.16, "asymmetry": 0.0, "Vzz_axis": "along ⟨111⟩"}, "F2": {"Vzz_1e21_V_per_m2": 4.86, "asymmetry": 0.44, "Vzz_axis": "along ⟨110⟩"}}}, "structure": {"cell": {"a": 11.85}, "sites": [["Rb", "8c", 0.25, 0.25, 0.25], ["Eu", "24e", 0.2601, 0, 0], ["F", "32f", 0.3886, 0.3886, 0.3886], ["F", "48h", 0, 0.1652, 0.1652]], "relaxed_in": "r²SCAN", "starting_structure": "a measured one from the Crystallography Open Database"}, "ground_state": {"method": "r²SCAN", "program": "dft", "energy_above_hull_meV_per_atom": 0, "magnetic_order": "ferromagnetic", "kind_of_order_is_decided_in_this_method": false}, "notes_on_the_results": {"notes": ["In 10²¹ V/m², Vzz comes out as +7.04 (asymmetry 0.00) at Eu. That isn't given as a value, since the f shell isn't half full, and this calculation can't be relied on for which of its orbitals are filled.", "By Löwdin's projections, F1's p orbital along the axis of Vzz holds 1.90 electrons, and the two across it 1.86 each on average; F2's p orbital along the axis of Vzz holds 1.82 electrons, and the two across it 1.89 each on average. These counts move charge from anions to cations, so they compare only between sites with like neighbours, and to about 0.03 electron. In our tests an imbalance of under 0.2 electron followed the gradient poorly.", "The remaining notes are on the crystal's structure and ground state.", "Its Eu has a moment of about 6 μB, which marks it as trivalent, or nearly so. The real trivalent ion has no moment in its ground state, since its orbital moment, which is left out here, cancels its spin. r²SCAN also puts its one empty majority-spin 4f level at or just above the Fermi level, which closes any real gap or makes it far too narrow.", "The magnetic order is undecided, since the lowest states are too close to rank with confidence."]}, "run_times": {"this_property": ["r²SCAN single point with electric field gradients (28 atoms, 128 k-points, spin-polarised): 27 s on 16 vCPUs (AMD EPYC).", "r²SCAN single point (28 atoms, 128 k-points, spin-polarised): 36 s on 16 vCPUs (AMD EPYC).", "Together these used 17 vCPU-minutes."]}}